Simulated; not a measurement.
{"formula": "C4H14F2N2O10P2U2", "space_group": "P-1", "property": "effective masses", "method": {"name": "r²SCAN+rVV10 without spin–orbit coupling or phonons, as the bare bands' conductivity masses, averaged over each edge's carriers at 300 K", "program": "The DFT code and BoltzTraP2 26.3.1"}, "notes": ["A carrier's mass is the harmonic mean over directions.", "The distance to the next band is the least at one k-point, among the states within 0.1 eV of the edge.", "A density-of-states mass gives the effective density of states at 300 K, and can lie under the conductivity mass where a band isn't parabolic.", "Values are capped at 50 mₑ. A heavier mass is only rough, and the interpolation's noise can make it far too light.", "In reality an actinide's 5f bands are much changed by spin–orbit coupling and by correlation, which are left out, so the figures for any edge that is made of them are only a rough guide.", "Coordinates of k are in the reciprocal axes of the conventional cell.", "The remaining notes are on the crystal's structure and ground state.", "Where empty 5f levels set the gap, that in r²SCAN+rVV10 can be far narrower than a hybrid functional's, and we haven't tested it against measurement.", "With spin–orbit coupling a gap in r²SCAN+rVV10 is usually too narrow, so it needn't be nearer the real one than the gap without."], "caution": "Some of these results are doubtful; see the notes after them.", "structure": {"cell": {"a": 6.563, "b": 6.883, "c": 9.009, "alpha": 102.76, "beta": 109.6, "gamma": 97.99}, "sites": [["N", "2i", 0.1791, 0.4077, 0.4887], ["H", "2i", 0.0664, 0.8024, 0.7272], ["H", "2i", 0.11, 0.7979, 0.5437], ["H", "2i", 0.1488, 0.4582, 0.7174], ["H", "2i", 0.2376, 0.4851, 0.4184], ["H", "2i", 0.2718, 0.3609, -0.0226], ["H", "2i", 0.2776, 0.3048, 0.5106], ["H", "2i", 0.3728, 0.6327, 0.7127], ["U", "2i", 0.3159, 0.882, 0.2558], ["C", "2i", 0.0578, 0.703, 0.6123], ["C", "2i", 0.1996, 0.551, 0.6466], ["P", "2i", 0.1807, 0.3303, 0.0927], ["O", "2i", 0.0728, 0.7191, 0.9901], ["O", "2i", 0.0797, 0.889, 0.3123], ["O", "2i", 0.2668, 0.5274, 0.2367], ["O", "2i", 0.2651, 0.1567, 0.1547], ["O", "2i", 0.4394, 0.1262, 0.7879], ["F", "2i", 0.5014, 0.1797, 0.4847]], "relaxed_in": "r²SCAN+rVV10", "starting_structure": "a measured one from the Crystallography Open Database"}, "values": {"electron_mass_mₑ": "over 50", "electron_masses_by_direction_mₑ": {"at 3° from b": "over 50", "at 18° from the normal to the ab plane": "over 50", "at 19° from a": "over 50"}, "electron_mass_within_layers_mₑ": "over 50", "electron_density_of_states_mass_mₑ": 30, "effective_density_of_conduction_states_at_300_K_per_cm3": 4.2e+21, "conduction_bottom_at": "zone-boundary point k = (0, 0.5, −0.5)", "distance_to_the_next_conduction_band_eV": 0.08, "hole_mass_mₑ": 12, "hole_masses_by_direction_mₑ": {"at 4° from b": 5.7, "at 15° from the normal to the bc plane": 20, "at 19° from c": 30}, "hole_mass_within_layers_mₑ": 9.1, "hole_density_of_states_mass_mₑ": 12, "effective_density_of_valence_states_at_300_K_per_cm3": 1.1e+21, "valence_top_at": "Γ", "distance_to_the_next_valence_band_eV": 0.0}, "ground_state": {"method": "r²SCAN+rVV10", "program": "dft", "energy_above_hull_meV_per_atom": 126, "magnetic_order": "none"}, "notes_on_the_results": {"notes": ["Electrons, whose edge lies at the zone-boundary point k = (0, 0.5, −0.5): 360 mₑ at 3° from b, 1100 at 18° from the normal to the ab plane and 11000 at 19° from a, with a harmonic mean of 810. Within the layers the mass runs from 360 mₑ at 3° from b to 1100 at 21° from [101], with a harmonic mean of 550. Their density-of-states mass, with all bands and valleys, is 30.5 mₑ. At the edge's own wavevector, the next band lies 0.10 eV higher. Among the states within 0.1 eV of the edge, that vertical distance falls to about 0.08 eV.", "With spin–orbit coupling the valence top is at a point near k = (0.04, 0.29, −0.02), so the holes' masses may differ from these."], "on_the_method": {"known_error": "We have no test on bands as narrow as its electrons' and holes', whose masses depend strongly on the functional, and whose real carriers often hop as small polarons."}}, "run_times": {"this_property": ["r²SCAN+rVV10 single point with band energies, 6 runs (36 atoms, 36 k-points): from 19 s (bands at 1 k-point) to 62 s (bands at 320 k-points) on 16 vCPUs (AMD EPYC), summing to 4.0 min.", "BoltzTraP2, band interpolation and Boltzmann transport (36 atoms, 11 bands, 389 irreducible k-points): 6 s on 4 vCPUs (Intel Xeon).", "Together these used 65 vCPU-minutes."]}}